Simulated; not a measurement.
{"series": "recombinative desorption, as the site changes (reaction: H* + H* → H₂(g); crystal: Si; face: (001)-2×1 with rebonded SB steps; cover of the other sites: H; site's atoms: Si and Ge)", "what_changes": "the site", "about": "These values are gathered from the members' own records, and the series may have further members that aren't given here. A pair of members is compared in the methods that have both. The methods disagree on it if two put it in opposite orders, each by more than any stated margin, and it's otherwise too close to tell if one is within that margin. Signs are counted likewise. A percentage is null where the mean size is within the margin. Agreement between methods doesn't show that they're right.", "quantities": [{"quantity": "the barrier from the lowest earlier minimum on the surface to the saddle, in eV", "methods_and_checks": [{"for": ["at the two atoms of the upper terrace's last dimer (Si–H and Ge–H)"], "about": "Plane-wave PAW DFT on slabs in the DFT code, with no zero-point terms. A learned potential proposed the structures, r²SCAN+rVV10 converged them, and any other method is a single point on those. This sort of step missed our check against measurements. Against 6 measured barriers to the desorption of H₂ from Si, Ge and diamond, and of HCl and HBr from Ge, with zero-point terms added and the lowest of our mechanisms for each, r²SCAN+rVV10 was off by 0.33 eV on average (15% of their mean size), and too high in 4. On the same structures the error was 0.34 eV (15%) in HSE06-D3(BJ), 0.43 eV (19%) in rev-vdW-DF2, 0.49 eV (21%) in RPBE. Of 8 differences over 0.3 eV between those cases, r²SCAN+rVV10 had the right sign in 8, and was off by 0.63 eV (39%) on average. Most of the references rest on desorption peaks with an assumed prefactor, and are uncertain by about 15%. The largest misses, on diamond, are each for one mechanism. RPBE has no dispersion term, so can put a state that dispersion binds, as it does a large adsorbed molecule, far too high. The methods' agreement is therefore also counted without it. A value “on a cluster” is a hybrid's on the slab, corrected to the named method on a cluster that is cut from it, and so isn't independent of that hybrid's."}, {"for": ["at two neighbouring rebonded atoms at a step's foot (Si–H and Ge–H)"], "about": "Plane-wave PAW DFT on slabs in the DFT code, with no zero-point terms. A learned potential proposed the structures, r²SCAN+rVV10 converged them, and any other method is a single point on those. This sort of step missed our check against measurements. Against 6 measured barriers to the desorption of H₂ from Si, Ge and diamond, and of HCl and HBr from Ge, with zero-point terms added and the lowest of our mechanisms for each, r²SCAN+rVV10 was off by 0.33 eV on average (15% of their mean size), and too high in 4. On the same structures the error was 0.34 eV (15%) in HSE06-D3(BJ), 0.43 eV (19%) in rev-vdW-DF2, 0.49 eV (21%) in RPBE. Of 8 differences over 0.3 eV between those cases, r²SCAN+rVV10 had the right sign in 8, and was off by 0.63 eV (39%) on average. Most of the references rest on desorption peaks with an assumed prefactor, and are uncertain by about 15%. The largest misses, on diamond, are each for one mechanism. RPBE has no dispersion term, so can put a state that dispersion binds, as it does a large adsorbed molecule, far too high. The methods' agreement is therefore also counted without it."}], "members": [{"member": "at the two atoms of the upper terrace's last dimer (Si–H and Ge–H)", "r²SCAN+rVV10": 2.21, "CCSD(T) on a cluster": 2.43, "HSE06-D3(BJ)": 2.21, "rev-vdW-DF2": 1.99, "RPBE": 2.01, "ωB97M-V on a cluster": 2.44}, {"member": "at two neighbouring rebonded atoms at a step's foot (Si–H and Ge–H)", "r²SCAN+rVV10": 2.0, "HSE06-D3(BJ)": 1.99, "rev-vdW-DF2": 1.69, "RPBE": 1.74}], "agreement": {"margin": 0.03, "all methods but CCSD(T) on a cluster and RPBE and ωB97M-V on a cluster": {"on_each_member's_sign": {"agree": 2, "disagree": 0}, "on_each_pair's_order": {"agree": 1, "disagree": 0}}, "all methods": {"on_each_member's_sign": {"agree": 2, "disagree": 0}, "on_each_pair's_order": {"agree": 1, "disagree": 0}}, "HSE06-D3(BJ) against r²SCAN+rVV10": {"on_each_member's_sign": {"agree": 2, "disagree": 0}, "on_each_pair's_order": {"agree": 1, "disagree": 0}, "mean_difference": -0.005, "mean_absolute_difference_as_percent_of_the_mean_size": 0.2, "mean_absolute_difference_in_changes_between_members_as_percent_of_their_mean_size": 4.8}, "rev-vdW-DF2 against r²SCAN+rVV10": {"on_each_member's_sign": {"agree": 2, "disagree": 0}, "on_each_pair's_order": {"agree": 1, "disagree": 0}, "mean_difference": -0.265, "mean_absolute_difference_as_percent_of_the_mean_size": 12.6, "mean_absolute_difference_in_changes_between_members_as_percent_of_their_mean_size": 42.9}, "RPBE against r²SCAN+rVV10": {"on_each_member's_sign": {"agree": 2, "disagree": 0}, "on_each_pair's_order": {"agree": 1, "disagree": 0}, "mean_difference": -0.23, "mean_absolute_difference_as_percent_of_the_mean_size": 10.9, "mean_absolute_difference_in_changes_between_members_as_percent_of_their_mean_size": 28.6}}}, {"quantity": "the largest rise on the whole way from the reactants to the products, any desorption included, in eV", "methods_and_checks": [{"for": ["at the two atoms of the upper terrace's last dimer (Si–H and Ge–H)"], "about": "Plane-wave PAW DFT on slabs in the DFT code, with no zero-point terms. A learned potential proposed the structures, r²SCAN+rVV10 converged them, and any other method is a single point on those. This sort of step missed our check against measurements. Against 6 measured barriers to the desorption of H₂ from Si, Ge and diamond, and of HCl and HBr from Ge, with zero-point terms added and the lowest of our mechanisms for each, r²SCAN+rVV10 was off by 0.33 eV on average (15% of their mean size), and too high in 4. On the same structures the error was 0.34 eV (15%) in HSE06-D3(BJ), 0.43 eV (19%) in rev-vdW-DF2, 0.49 eV (21%) in RPBE. Of 8 differences over 0.3 eV between those cases, r²SCAN+rVV10 had the right sign in 8, and was off by 0.63 eV (39%) on average. Most of the references rest on desorption peaks with an assumed prefactor, and are uncertain by about 15%. The largest misses, on diamond, are each for one mechanism. RPBE has no dispersion term, so can put a state that dispersion binds, as it does a large adsorbed molecule, far too high. The methods' agreement is therefore also counted without it. A value “on a cluster” is a hybrid's on the slab, corrected to the named method on a cluster that is cut from it, and so isn't independent of that hybrid's."}, {"for": ["at two neighbouring rebonded atoms at a step's foot (Si–H and Ge–H)"], "about": "Plane-wave PAW DFT on slabs in the DFT code, with no zero-point terms. A learned potential proposed the structures, r²SCAN+rVV10 converged them, and any other method is a single point on those. This sort of step missed our check against measurements. Against 6 measured barriers to the desorption of H₂ from Si, Ge and diamond, and of HCl and HBr from Ge, with zero-point terms added and the lowest of our mechanisms for each, r²SCAN+rVV10 was off by 0.33 eV on average (15% of their mean size), and too high in 4. On the same structures the error was 0.34 eV (15%) in HSE06-D3(BJ), 0.43 eV (19%) in rev-vdW-DF2, 0.49 eV (21%) in RPBE. Of 8 differences over 0.3 eV between those cases, r²SCAN+rVV10 had the right sign in 8, and was off by 0.63 eV (39%) on average. Most of the references rest on desorption peaks with an assumed prefactor, and are uncertain by about 15%. The largest misses, on diamond, are each for one mechanism. RPBE has no dispersion term, so can put a state that dispersion binds, as it does a large adsorbed molecule, far too high. The methods' agreement is therefore also counted without it."}], "members": [{"member": "at the two atoms of the upper terrace's last dimer (Si–H and Ge–H)", "r²SCAN+rVV10": 2.21, "CCSD(T) on a cluster": 2.43, "HSE06-D3(BJ)": 2.21, "rev-vdW-DF2": 1.99, "RPBE": 2.01, "ωB97M-V on a cluster": 2.44}, {"member": "at two neighbouring rebonded atoms at a step's foot (Si–H and Ge–H)", "r²SCAN+rVV10": 2.01, "HSE06-D3(BJ)": 2.04, "rev-vdW-DF2": 1.87, "RPBE": 1.74}], "agreement": {"margin": 0.03, "all methods but CCSD(T) on a cluster and RPBE and ωB97M-V on a cluster": {"on_each_member's_sign": {"agree": 2, "disagree": 0}, "on_each_pair's_order": {"agree": 1, "disagree": 0}}, "all methods": {"on_each_member's_sign": {"agree": 2, "disagree": 0}, "on_each_pair's_order": {"agree": 1, "disagree": 0}}, "HSE06-D3(BJ) against r²SCAN+rVV10": {"on_each_member's_sign": {"agree": 2, "disagree": 0}, "on_each_pair's_order": {"agree": 1, "disagree": 0}, "mean_difference": 0.015, "mean_absolute_difference_as_percent_of_the_mean_size": 0.7, "mean_absolute_difference_in_changes_between_members_as_percent_of_their_mean_size": 15.0}, "rev-vdW-DF2 against r²SCAN+rVV10": {"on_each_member's_sign": {"agree": 2, "disagree": 0}, "on_each_pair's_order": {"agree": 1, "disagree": 0}, "mean_difference": -0.18, "mean_absolute_difference_as_percent_of_the_mean_size": 8.5, "mean_absolute_difference_in_changes_between_members_as_percent_of_their_mean_size": 40.0}, "RPBE against r²SCAN+rVV10": {"on_each_member's_sign": {"agree": 2, "disagree": 0}, "on_each_pair's_order": {"agree": 1, "disagree": 0}, "mean_difference": -0.235, "mean_absolute_difference_as_percent_of_the_mean_size": 11.1, "mean_absolute_difference_in_changes_between_members_as_percent_of_their_mean_size": 35.0}}}, {"quantity": "the reaction energy, in eV", "methods_and_checks": [{"for": ["at the two atoms of the upper terrace's last dimer (Si–H and Ge–H)"], "about": "Plane-wave PAW DFT on slabs in the DFT code, with no zero-point terms. A learned potential proposed the structures, r²SCAN+rVV10 converged them, and any other method is a single point on those. This sort of step missed our check against measurements. Against 6 measured barriers to the desorption of H₂ from Si, Ge and diamond, and of HCl and HBr from Ge, with zero-point terms added and the lowest of our mechanisms for each, r²SCAN+rVV10 was off by 0.33 eV on average (15% of their mean size), and too high in 4. On the same structures the error was 0.34 eV (15%) in HSE06-D3(BJ), 0.43 eV (19%) in rev-vdW-DF2, 0.49 eV (21%) in RPBE. Of 8 differences over 0.3 eV between those cases, r²SCAN+rVV10 had the right sign in 8, and was off by 0.63 eV (39%) on average. Most of the references rest on desorption peaks with an assumed prefactor, and are uncertain by about 15%. The largest misses, on diamond, are each for one mechanism. RPBE has no dispersion term, so can put a state that dispersion binds, as it does a large adsorbed molecule, far too high. The methods' agreement is therefore also counted without it. A value “on a cluster” is a hybrid's on the slab, corrected to the named method on a cluster that is cut from it, and so isn't independent of that hybrid's."}, {"for": ["at two neighbouring rebonded atoms at a step's foot (Si–H and Ge–H)"], "about": "Plane-wave PAW DFT on slabs in the DFT code, with no zero-point terms. A learned potential proposed the structures, r²SCAN+rVV10 converged them, and any other method is a single point on those. This sort of step missed our check against measurements. Against 6 measured barriers to the desorption of H₂ from Si, Ge and diamond, and of HCl and HBr from Ge, with zero-point terms added and the lowest of our mechanisms for each, r²SCAN+rVV10 was off by 0.33 eV on average (15% of their mean size), and too high in 4. On the same structures the error was 0.34 eV (15%) in HSE06-D3(BJ), 0.43 eV (19%) in rev-vdW-DF2, 0.49 eV (21%) in RPBE. Of 8 differences over 0.3 eV between those cases, r²SCAN+rVV10 had the right sign in 8, and was off by 0.63 eV (39%) on average. Most of the references rest on desorption peaks with an assumed prefactor, and are uncertain by about 15%. The largest misses, on diamond, are each for one mechanism. RPBE has no dispersion term, so can put a state that dispersion binds, as it does a large adsorbed molecule, far too high. The methods' agreement is therefore also counted without it."}], "members": [{"member": "at the two atoms of the upper terrace's last dimer (Si–H and Ge–H)", "r²SCAN+rVV10": 1.8, "CCSD(T) on a cluster": 1.79, "HSE06-D3(BJ)": 1.8, "rev-vdW-DF2": 1.48, "RPBE": 1.38, "ωB97M-V on a cluster": 1.93}, {"member": "at two neighbouring rebonded atoms at a step's foot (Si–H and Ge–H)", "r²SCAN+rVV10": 2.01, "HSE06-D3(BJ)": 2.04, "rev-vdW-DF2": 1.87, "RPBE": 1.72}], "agreement": {"margin": 0.03, "all methods but CCSD(T) on a cluster and RPBE and ωB97M-V on a cluster": {"on_each_member's_sign": {"agree": 2, "disagree": 0}, "on_each_pair's_order": {"agree": 1, "disagree": 0}}, "all methods": {"on_each_member's_sign": {"agree": 2, "disagree": 0}, "on_each_pair's_order": {"agree": 1, "disagree": 0}}, "HSE06-D3(BJ) against r²SCAN+rVV10": {"on_each_member's_sign": {"agree": 2, "disagree": 0}, "on_each_pair's_order": {"agree": 1, "disagree": 0}, "mean_difference": 0.015, "mean_absolute_difference_as_percent_of_the_mean_size": 0.8, "mean_absolute_difference_in_changes_between_members_as_percent_of_their_mean_size": 14.3}, "rev-vdW-DF2 against r²SCAN+rVV10": {"on_each_member's_sign": {"agree": 2, "disagree": 0}, "on_each_pair's_order": {"agree": 1, "disagree": 0}, "mean_difference": -0.23, "mean_absolute_difference_as_percent_of_the_mean_size": 12.1, "mean_absolute_difference_in_changes_between_members_as_percent_of_their_mean_size": 85.7}, "RPBE against r²SCAN+rVV10": {"on_each_member's_sign": {"agree": 2, "disagree": 0}, "on_each_pair's_order": {"agree": 1, "disagree": 0}, "mean_difference": -0.355, "mean_absolute_difference_as_percent_of_the_mean_size": 18.6, "mean_absolute_difference_in_changes_between_members_as_percent_of_their_mean_size": 61.9}}}]}